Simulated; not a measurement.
{"formula": "MnAuAsO", "space_group": "P4/nmm", "property": "Mössbauer parameters", "of": {"nucleus": "197Au"}, "method": {"name": "r²SCAN", "program": "dft", "known_error": "Those of linear gold(I) were 11 to 38% too small, and those of square-planar gold(III) up to 1.9 mm/s off, most of all where the measured one is near zero. These runs use the DFT code's usual PAW data, as the ground state did."}, "notes": ["The hyperfine field rests on the calculated magnetic order, leaves out its orbital and dipolar parts, which can be as large, and isn't given as a value. It has hardly been tested at this nucleus, and may be several times off.", "Spin–orbit coupling is left out, which can move the gradients at and beside Au. In our tests it moved some heavy elements' by next to nothing, and Bi's in Bi₂Se₃ by over half.", "The gradients are those of the magnetic state, whose order, uneven filling of the orbitals or slight distortion can give a site a gradient or an asymmetry that the structure's symmetry forbids.", "The remaining notes are on the crystal's structure and ground state.", "r²SCAN can give a metal moments that are too large, or that the real one lacks, and can choose the wrong order."], "values": {"sites": {"Au": {"isomer_shift_mm_per_s": null, "quadrupole_splitting_mm_per_s": 0.42, "Vzz_1e21_V_per_m2": 3.93, "asymmetry": 0, "Vzz_axis": "along c", "contact_hyperfine_field_T": null}}}, "structure": {"origin_choice": 2, "cell": {"a": 4.07, "c": 8.984}, "sites": [["Mn", "2c", 0.25, 0.25, 0.4682], ["Au", "2a", 0.75, 0.25, 0], ["As", "2c", 0.25, 0.25, 0.1774], ["O", "2b", 0.75, 0.25, 0.5]], "relaxed_in": "r²SCAN", "starting_structure": "a calculated one from the Open Quantum Materials Database"}, "ground_state": {"method": "r²SCAN", "program": "dft", "energy_above_hull_meV_per_atom": 283, "magnetic_order": "antiferromagnetic"}, "notes_on_the_results": {"notes": ["The parameters are for atoms at rest. Velocities are for the γ ray of 77.3 keV. The splitting has the sign of eQVzz, for the ground level's tabulated quadrupole moment Q of +547 mb (Stone, IAEA, INDC(NDS)-0833, 2021).", "At Au the isomer shift comes out as +1.05 mm/s.", "At Au the calculation gives a contact hyperfine field of size 74.1 T.", "By Löwdin's projections in the DFT code, Au's d orbitals hold 9.59 electrons, and dxy + dx²−y² − (dxz + dyz)/2 − dz² is +0.05, with z along the axis of Vzz. These counts move charge from anions to cations, so they compare only between sites with like neighbours, and to about 0.03 electron. A positive imbalance makes Vzz more positive, but uneven p orbitals, which aren't counted, often outweigh it.", "The isomer shift is against a source in Pt, from the density at the nucleus by a straight line that is fitted to the measured shifts of 12 sites. It misses those by nearly a fifth of their range, so the shift isn't given as a value."]}, "run_times": {"this_property": ["r²SCAN single point with electric field gradients (16 atoms, 676 k-points, spin-polarised): 29 s on 16 vCPUs (AMD EPYC).", "r²SCAN single point with electric field gradients on a coarser k-mesh as a check (16 atoms, 288 k-points, spin-polarised): 87 s on 4 vCPUs (Intel Xeon).", "r²SCAN single point (16 atoms, 288 k-points, spin-polarised): 57 s on 16 vCPUs (AMD EPYC).", "Together these used 29 vCPU-minutes."]}}